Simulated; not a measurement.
{"what": "The passage of one O atom through monolayer h-BN with a single N vacancy.", "series": ["Non-metal atoms through monolayer h-BN with a single N vacancy (the atom changes)", "O atoms through openings in monolayer h-BN (the opening changes)"], "method": "Plane-wave PAW DFT in VASP 6.6.1, with Gaussian smearing of 0.01 eV, and a correction of the energy for the cell's dipole. Structures, and every value that names no other method, are from r²SCAN+rVV10 on Γ alone, at its own lattice constant. Structures, paths and vibrations are on quicker settings (450 eV, coarser grids and softer datasets), and the values under energies are single points at 500 eV. At each minimum and top the next lower total moment was tried too. So was the next higher, if the free guest and the empty sheet have that much, if moments were opposed, or if the gap for turning a spin was under 1.2 eV. Where a low-lying state had two or more unpaired electrons on separate atoms, one start with those opposed was tried as well. The values of HSE06+D3(BJ), rev-vdW-DF2, RPBE+D3(0) are single points at those structures, from r²SCAN+rVV10's lowest spin state and any of another total within 0.4 eV, and not their own minima or saddles. D3 is added by the library dftd3, with no three-body term. The periodic cell is neutral, with one guest, and the sheet free-standing, with no substrate or field. Spin is collinear, with no spin–orbit coupling. Energies are static, with no zero-point or thermal terms, except where they say so.", "search": "The learned potential PET-MAD-S 1.6 proposed the structures: it dropped the atom on up to ten spots of each face (or of one, where they're alike) and put it at 16 random places in the sheet, all within 2.3 Å of the defect's middle. The minima and tops given here were then relaxed in r²SCAN+rVV10, with every atom free and the cell fixed, by our own optimiser. A hop's images were roughly relaxed across it, each with a spring to its proposed place, and its saddle was then converged with no spring. A saddle's order was tested only in the guest's own vibrations. The atom was also dropped into the widest channel in r²SCAN+rVV10 itself, and straight over the potential's best landing if that lay within the sheet and no other drop had reached it. The path is the lowest over all those hops, which may be joined through copies by symmetry. Hops that looked far lower than the highest weren't climbed. No path was tried on which the atom stays behind in place of one of the sheet's, or carries one away, so a lower route may exist.", "lab_check": "This kind missed its only measured barrier: r²SCAN+rVV10 gives 4.2 eV for H through flat graphene, four times the 1.0 eV that one lab infers for it (Sun et al., arXiv:1912.09220), perhaps of another process. H's binding to graphene is within 3% of a value inferred from its lifetime on graphite, and Si's bond in graphene's vacancy within 4% of its imaged length. Six of seven observed sites or moments are right. The exception is H on h-BN, which is seen on B in a thin film, and here rests unbonded. Nothing is checked for the chalcogenides, or for a barrier at a defect.", "known_errors": "The search can miss a lower path or minimum. Two random cases that were searched again, harder and from another seed, gave the same within 1 meV, which is too few to say how often. The cell's size is still untested for atoms. The other functionals are at the main one's lattice constant, so part of their spread is strain. In graphene and h-BN, RPBE gains about 0.8 eV for each Å by which the sheet's bonds lengthen in all, which can be most of a low barrier, and rev-vdW-DF2 a third of that. ", "definitions": "A minimum counts if the guest has pulled none of the sheet's atoms from its place and lies within 3.1 Å of the defect's axis, or else only where no other was found. A landing is the lowest such one that an atom dropped from that side relaxed into, which can lie within the sheet, or any lower one on the paths at over 0.5 Å from the middle on that side, if the way from there has the same top. A barrier is the path's top over that landing, so it leaves out the energy to get away again afterwards. The binding energy is the free atom's and the empty sheet's, less that of the deepest minimum that counts, which needn't lie on the path. A height is over the sheet's middle plane, as that lies about the atom. ", "empty_sheet": {"cell": "B36N35", "lattice_constant_A": 2.498, "faces_are_alike": false, "widest_straight_channel_radius_to_the_nuclei_A": 1.39, "buckling_A": 0.51, "cell_moment_muB": {"r²SCAN+rVV10": 1.0, "HSE06+D3(BJ)": 1.0, "rev-vdW-DF2": 1.0, "RPBE+D3(0)": 1.0}, "gap_between_the_cells_levels_at_Γ_eV": {"r²SCAN+rVV10": 1.53, "HSE06+D3(BJ)": 1.85}, "about": "It was relaxed from the lowest form that an earlier search, in our DFT code, had found from starts near the plain cut. One whose atoms have hopped to other sites could be lower.", "largest_move_as_the_opening_relaxed_A": 0.36}, "free_atom_moment_muB": {"r²SCAN+rVV10": 2.0, "HSE06+D3(BJ)": 2.0, "rev-vdW-DF2": 2.0, "RPBE+D3(0)": 2.0}, "outcome": "In r²SCAN+rVV10 the top lies 9.1 eV under the free atom, so the barrier and any rate are only those of moving between two bound sites, and not of getting free. In r²SCAN+rVV10 the opening holds the atom 7.8 eV more tightly than the perfect sheet's face does, so getting away costs more than passing.", "energies": {"binding_energy_eV": {"r²SCAN+rVV10": 9.36, "HSE06+D3(BJ)": 9.29, "rev-vdW-DF2": 9.3, "RPBE+D3(0)": 8.6}, "top_over_the_free_atom_eV": {"r²SCAN+rVV10": -9.06, "HSE06+D3(BJ)": -8.96, "rev-vdW-DF2": -9.17, "RPBE+D3(0)": -8.38}, "deepest_minimum_over_half_a_molecule_of_O₂_eV": {"r²SCAN+rVV10": -6.56, "HSE06+D3(BJ)": -6.61, "rev-vdW-DF2": -6.24, "RPBE+D3(0)": -5.72}, "top_over_half_a_molecule_of_O₂_eV": {"r²SCAN+rVV10": -6.25, "HSE06+D3(BJ)": -6.28, "rev-vdW-DF2": -6.11, "RPBE+D3(0)": -5.5}, "deepest_minimum_over_an_adatom_on_the_perfect_sheet_eV": {"r²SCAN+rVV10": -7.82, "HSE06+D3(BJ)": -7.9, "rev-vdW-DF2": -7.36, "RPBE+D3(0)": -6.99}, "top_over_an_adatom_on_the_perfect_sheet_eV": {"r²SCAN+rVV10": -7.51, "HSE06+D3(BJ)": -7.56, "rev-vdW-DF2": -7.23, "RPBE+D3(0)": -6.78}}, "the_guest's_vibrations_per_cm": {"about": "Harmonic, and negative where imaginary. The sheet is held still, so the top's lowest, which is taken as the one along the path, can be real. Those under about 100, or 200 for H, are within the noise.", "at_the_landing_from_above": [311, 697, 856], "at_the_top": [-81, 728, 818]}, "what_zero_point_energy_would_add_to_the_barrier_eV": -0.02, "landing_from_above": {"height_A": 0.08, "nearest_neighbours_A": {"B": [1.44, 1.44, 1.63]}, "moment_in_the_guest's_paw_sphere_muB": 0.03, "guest_bader_charge_e": -1.66, "largest_move_of_a_sheet_atom_A": 0.74, "cell_moment_muB": {"r²SCAN+rVV10": 1.0, "HSE06+D3(BJ)": 1.0, "rev-vdW-DF2": 1.0, "RPBE+D3(0)": 1.0}, "gap_between_the_cells_levels_at_Γ_eV": {"r²SCAN+rVV10": 1.76, "HSE06+D3(BJ)": 2.0}}, "landing_from_below": {"height_A": -0.08, "nearest_neighbours_A": {"B": [1.44, 1.44, 1.63]}, "moment_in_the_guest's_paw_sphere_muB": 0.03, "guest_bader_charge_e": -1.66, "largest_move_of_a_sheet_atom_A": 0.49, "cell_moment_muB": {"r²SCAN+rVV10": 1.0, "HSE06+D3(BJ)": 1.0, "rev-vdW-DF2": 1.0, "RPBE+D3(0)": 1.0}, "gap_between_the_cells_levels_at_Γ_eV": {"r²SCAN+rVV10": 1.71, "HSE06+D3(BJ)": 2.0}}, "top_of_the_path": {"height_A": 0.01, "nearest_neighbours_A": {"B": [1.46, 1.49, 1.49]}, "moment_in_the_guest's_paw_sphere_muB": 0.01, "guest_bader_charge_e": -1.73, "largest_move_of_a_sheet_atom_A": 0.43, "cell_moment_muB": {"r²SCAN+rVV10": 1.0, "HSE06+D3(BJ)": 1.0, "rev-vdW-DF2": 1.0, "RPBE+D3(0)": 1.0}, "gap_between_the_cells_levels_at_Γ_eV": {"r²SCAN+rVV10": 0.68, "HSE06+D3(BJ)": 0.92}, "energy_of_deforming_the_sheet_alone_eV": 0.42}, "path": {"about": "From above to below, in r²SCAN+rVV10 on the quicker settings. Energies count from the landing from above, and the images' include the smearing's entropy. Images are only roughly relaxed, on springs, and can lie a few per cent over a saddle. Of two humps in a hop that mirror each other only one was climbed.", "steps": [{"minimum_eV": 0.0, "height_A": 0.08, "nearest_neighbours_A": {"B": [1.44, 1.44, 1.63]}}, {"hop": "climbed", "top_eV": 0.31, "images_height_A": [0.08, 0.02, 0.01, -0.01, -0.08], "images_eV": [0.0, 0.07, 0.31, 0.07, 0.0], "images_cell_moment_muB": [1.0, 1.0, 1.0, 1.0, 1.0]}, {"minimum_eV": 0.0, "height_A": -0.08, "nearest_neighbours_A": {"B": [1.44, 1.44, 1.63]}}], "crosses_this_far_from_the_axis_A": 0.0}, "structures": {"about": "Cartesian positions in Å, from r²SCAN+rVV10, of the guest and then of 24 of the sheet's atoms about its way.", "cell": [[14.99, 0.0, 0.0], [-7.495, 12.982, 0.0], [0.0, 0.0, 14.0]], "empty": ["B -1.09 0.70 0.12", "B -2.47 2.87 -0.01", "N -1.21 2.14 -0.03", "B 1.24 -3.60 -0.14", "B 0.00 -1.43 -0.36", "N 1.23 -2.14 -0.18", "B 1.09 0.70 0.12", "N 2.39 0.00 0.15", "B 0.00 2.91 -0.06", "N 1.21 2.14 -0.03", "N 0.00 4.34 -0.09", "B 2.47 -1.44 0.01", "N 3.73 -2.15 0.04", "B 3.68 0.71 0.13", "B 2.47 2.87 -0.01", "N 3.72 2.15 0.08", "N -3.73 -2.15 0.04", "B -3.68 0.71 0.13", "N -2.39 0.00 0.15", "N -3.72 2.15 0.08", "B -1.24 -3.60 -0.14", "N 0.00 -4.33 -0.16", "B -2.47 -1.44 0.01", "N -1.23 -2.14 -0.18"], "landing_from_above": ["O -0.04 -0.02 -0.03", "B -1.27 0.73 -0.02", "B -2.49 2.88 -0.02", "N -1.24 2.15 -0.07", "B 1.25 -3.60 -0.01", "B -0.01 -1.46 -0.02", "N 1.24 -2.14 -0.07", "B 1.29 0.74 -0.59", "N 2.50 0.00 -0.21", "B 0.02 2.88 -0.09", "N 1.25 2.17 -0.21", "N 0.00 4.32 0.00", "B 2.51 -1.42 -0.09", "N 3.75 -2.16 -0.01", "B 3.74 0.72 -0.11", "B 2.49 2.88 -0.11", "N 3.75 2.16 -0.12", "N -3.75 -2.16 0.07", "B -3.75 0.72 0.04", "N -2.49 0.00 0.04", "N -3.74 2.16 0.02", "B -1.25 -3.61 0.04", "N 0.00 -4.32 0.02", "B -2.51 -1.45 0.05", "N -1.25 -2.16 0.04"], "landing_from_below": ["O 0.04 -0.02 0.02", "B -1.29 0.74 0.57", "B -2.49 2.88 0.11", "N -1.25 2.17 0.20", "B 1.25 -3.61 -0.04", "B 0.01 -1.47 0.01", "N 1.25 -2.16 -0.04", "B 1.27 0.73 0.01", "N 2.49 0.00 -0.04", "B -0.02 2.88 0.09", "N 1.24 2.15 0.06", "N 0.00 4.32 0.00", "B 2.51 -1.45 -0.06", "N 3.75 -2.16 -0.07", "B 3.75 0.72 -0.04", "B 2.49 2.88 0.01", "N 3.74 2.16 -0.02", "N -3.75 -2.16 0.00", "B -3.74 0.72 0.11", "N -2.50 0.00 0.20", "N -3.75 2.16 0.12", "B -1.25 -3.60 0.01", "N 0.00 -4.32 -0.02", "B -2.51 -1.42 0.08", "N -1.24 -2.14 0.06"], "top_of_the_path": ["O 0.00 -0.01 0.01", "B -1.27 0.73 0.26", "B -2.49 2.88 0.03", "N -1.24 2.16 0.05", "B 1.25 -3.60 -0.01", "B 0.00 -1.47 0.01", "N 1.24 -2.15 -0.03", "B 1.27 0.73 -0.27", "N 2.50 -0.01 -0.12", "B 0.00 2.88 -0.02", "N 1.24 2.16 -0.09", "N 0.00 4.32 -0.02", "B 2.51 -1.44 -0.05", "N 3.75 -2.16 -0.02", "B 3.75 0.72 -0.08", "B 2.49 2.88 -0.06", "N 3.75 2.16 -0.09", "N -3.75 -2.16 0.05", "B -3.75 0.72 0.06", "N -2.50 0.00 0.11", "N -3.75 2.16 0.06", "B -1.25 -3.60 0.04", "N 0.00 -4.32 0.02", "B -2.51 -1.44 0.07", "N -1.24 -2.15 0.06"]}, "run_times": ["r²SCAN+rVV10 relaxations of the perfect sheet's unit in VASP, at eight lattice constants (2 atoms): 412 s on 8 vCPUs (AMD EPYC).", "r²SCAN+rVV10 relaxation in VASP, with any trials of other spin states, 7 runs (71 to 72 atoms): 1,248 to 6,635 s each on 16 vCPUs (AMD EPYC, Intel Xeon).", "a search for resting places and paths, by the learned potential PET-MAD-S 1.6 (72 atoms): 271 s on 8 vCPUs (AMD EPYC).", "r²SCAN+rVV10 relaxation of one image across its path, in VASP, 3 runs (72 atoms): 582 to 1,547 s each on 16 vCPUs (AMD EPYC).", "r²SCAN+rVV10 search for a saddle in VASP, with the guest's vibrations and any trials of other spin states there (72 atoms): 2,569 s on 16 vCPUs (AMD EPYC).", "single points in VASP, with any trials of other spin states, by r²SCAN+rVV10, rev-vdW-DF2, RPBE+D3(0), 4 runs (71 to 72 atoms): 803 to 1,807 s each on 16 vCPUs (AMD EPYC, Intel Xeon).", "single points in VASP, with any trials of other spin states, by r²SCAN+rVV10, HSE06+D3(BJ), 4 runs (71 to 72 atoms): 540 to 1,219 s each on 32 vCPUs (AMD EPYC).", "single points in VASP, with any trials of other spin states, by r²SCAN+rVV10 (71 atoms): 1,507 s on 16 vCPUs (AMD EPYC).", "the guest's vibrations by finite differences, in r²SCAN+rVV10, in VASP (72 atoms): 1,603 s on 16 vCPUs (AMD EPYC).", "single points in VASP, with any trials of other spin states, by r²SCAN+rVV10, rev-vdW-DF2, RPBE+D3(0), 2 runs (1 to 2 atoms): 364 to 375 s each on 8 vCPUs (AMD EPYC, Intel Xeon).", "single points in VASP, with any trials of other spin states, by r²SCAN+rVV10, HSE06+D3(BJ), 2 runs (1 to 2 atoms): 312 to 446 s each on 8 vCPUs (AMD EPYC).", "single points in VASP, with any trials of other spin states, by r²SCAN+rVV10 (1 atoms): 135 s on 8 vCPUs (AMD EPYC).", "r²SCAN+rVV10 relaxation in VASP, with any trials of other spin states (2 atoms): 500 s on 8 vCPUs (AMD EPYC)."]}